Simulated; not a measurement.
{"step": "MoH2(Cp)* → MoH2* + (Cp)*", "abbreviations": {"Cp": "cyclopentadienyl, C5H5"}, "face": "tetragonal MoSi₂(110)", "about": "Part of a network of reactions for the thermal atomic layer deposition of MoSi2 on itself. The slab was cut from the crystal at rev-vdW-DF2's lattice (a = 3.215, c = 7.867 Å), and is 6.8 Å thick, with its lowest 50% of atoms held and Mo and Si outermost. In rev-vdW-DF2 its surface energy is 8% above that of the lowest face that was tried, (112), at chemical potentials midway between those of the film's equilibria with its two neighbouring solids. In rev-vdW-DF2's tests of this slab with Cl, CO and an adatom, a finer k-mesh than the energies' moved an energy of adsorption by up to 0.005 eV (0.2%), a wider cell (where the site was the same) by 0.007 eV (0.3%), and more held layers by 0.04 eV (2.1%), where the percentages are of those energies' mean size. The film is taken to be this form of the crystal, though it may grow in another, or be amorphous.", "method": "Plane-wave PAW DFT in our DFT code. rev-vdW-DF2 made the structures and vibrations, from starts that learned potentials proposed, and r²SCAN+rVV10, optB88-vdW and RPBE are single points on those structures. optB88-vdW is close kin to rev-vdW-DF2, so their agreement shows little, and RPBE has no dispersion, so it binds large fragments too weakly. A star marks what is adsorbed. Each fragment is alone in its cell on a clean face, where a film that grows is crowded and rough. Energies are electronic, with no zero-point energy unless they say so. The slab is Mo28Si56, with its lowest 42 atoms held, in a cell of 1.25 nm² by 25 Å, with a dipole correction. Its k-mesh is 2×2 shifted for structures and 3×3 for energies, which are extrapolated from a Gaussian smearing of 0.2 eV. Each energy had a search for lower electronic states. rev-vdW-DF2's also tested for a magnet, and the other methods have spin only where it found one. Wavenumbers are with the slab held still, so by the reduced mass the stretch of a bond to one of its atoms is too low, by up to about half where that atom is much the lighter. Reactants and products are each at their lowest found, and apart, from runs that aren't among those timed here. Atoms count as bonded within 1.22 times the sum of their covalent radii plus 0.1 Å, and hollows of different stacking aren't told apart.", "search": "The learned potential PET-MAD began 32 scans, and refined the lowest, which it also tried at 24 other places. Another learned potential climbed from 32 copies of the lowest tops. DFT tried 2 of the lowest paths, and a lower one may exist. Moves between sites and conformers are taken to be faster than the step. One calculator jumped between all these structures, which is the likely cause of any warning on its trajectory's energy.", "known_errors": ["Against 15 barriers of small molecules on Ru, Rh, Ir and NiAl, derived from measurements (three are those of functionals that match molecular beams, one of them RPBE), the mean absolute error was 0.41 eV (46% of the mean size) in rev-vdW-DF2, 0.50 (55%) in r²SCAN+rVV10, 0.35 (39%) in optB88-vdW and 0.16 (18%) in RPBE. On average rev-vdW-DF2 put the 7 from the gas 0.56 eV (77%) too low, the 5 splittings on the surface 0.29 eV (31%) too low and the 3 recombinations 0.28 eV (22%) too high. In rev-vdW-DF2, 29 differences between them of over 0.2 eV (0.87 on average) were 58% off, and 86% had the right sign. So rev-vdW-DF2 missed our pass mark (0.2 eV and 25%, with differences under 50% off and 85% right in sign). RPBE met it. Trends between faces are barely tested. No measured case had a halogen, a precursor or a large ligand, or was on Mo or a silicide.", "In all 26 whole reactions that were checked against tabulated enthalpies (of metal halides, carbonyls and RuO₄), all four methods put the way from the gaseous precursor to the film too far uphill, by a mean 1.6 to 1.9 eV a molecule (47% to 57% of the mean size). Their spread doesn't show this error, and how it's shared among the steps is unknown.", "A random 162 steps were searched again on PET-MAD alone, about three times as hard and from another seed. In rev-vdW-DF2 its top was over 0.1 eV lower (about 14% of a typical barrier) in 24, and that much higher in 11. Only 10 of the lower ones were converged saddles that lead to the products, and those were at most 0.5 eV lower.", "As a test of the program alone, VASP made r²SCAN+rVV10 single points on the same structures for 1099 steps of smaller fragments without spin. Its barriers differed from our DFT code's by a mean 0.004 eV (0.6% of their mean size), and by at most 0.03."], "outcome": "The top is a saddle that was converged on DFT's forces, with a negative curvature along its mode. DFT relaxations from its two sides gave the structures before and after it. Those could stop at 0.05 eV/Å, so either may be a shelf and no true minimum.", "top_above_the_reactants_eV": {"rev-vdW-DF2": 1.93, "r²SCAN+rVV10": 2.13, "optB88-vdW": 1.76, "RPBE": 2.02, "range": "0.37 eV, 19% of their mean size (0.37 eV without RPBE)"}, "reaction_energy_eV": {"rev-vdW-DF2": 1.33, "r²SCAN+rVV10": 1.45, "optB88-vdW": 1.3, "RPBE": 1.63, "range": "0.33 eV, 23% of their mean size (0.15 eV without RPBE)", "signs": "agree"}, "rates": {"about": "By transition-state theory, at kT/h over the highest in free energy of the top and the two sides, with no tunnelling, diffusion or count of equivalent paths. Where two fragments meet, a constant is per site, and is to be multiplied by both coverages. The adsorbate's atoms vibrate harmonically on a rigid slab, with imaginary modes and those under 50 cm⁻¹ raised to that, which understates the entropy of what is loosely bound.", "°C": [200, 300, 400], "forward": {"rev-vdW-DF2_zero_point_change_to_the_top_eV": -0.07, "rev-vdW-DF2_prefactor_over_the_top_at_300_°C_per_s": "5.4e+13", "log10_rate_constant_per_s": {"rev-vdW-DF2": [-6.2, -2.6, -0.1], "r²SCAN+rVV10": [-8.4, -4.4, -1.7], "optB88-vdW": [-4.4, -1.2, 1.1], "RPBE": [-7.2, -3.5, -0.8], "range": [4.0, 3.2, 2.8], "range_without_RPBE": [4.0, 3.2, 2.8]}}, "backward": {"rev-vdW-DF2_zero_point_change_to_the_top_eV": -0.04, "rev-vdW-DF2_prefactor_over_the_top_at_300_°C_per_s": "1.0e+14", "log10_rate_constant_per_s": {"rev-vdW-DF2": [8.0, 9.1, 9.9], "r²SCAN+rVV10": [7.1, 8.4, 9.3], "optB88-vdW": [9.5, 10.3, 10.9], "RPBE": [10.2, 11.0, 11.5], "range": [3.1, 2.6, 2.2], "range_without_RPBE": [2.4, 1.9, 1.6]}}}, "in_rev-vdW-DF2": {"apart": {"MoH2(Cp)*": "Mo to 2 Mo and 2 Si; C to 1 Mo; H to 1 Mo (×2)", "MoH2*": "Mo to 2 Mo and 2 Si; H to 1 Mo (×2)", "(Cp)*": "C to 1 Mo (×3); C to 1 Si (×2)"}, "along_the_path": {"before": {"eV_against_the_top_on_the_structures_mesh": -1.7, "parting_Mo1–C8_Å": 2.31, "bonded": "Mo to 2 Mo and 2 Si; H to 1 Mo (×2)"}, "top": {"eV_against_the_top_on_the_structures_mesh": 0.0, "parting_Mo1–C8_Å": 2.99, "bonded": "Mo to 2 Mo and 2 Si; C to 1 Mo; H to 1 Mo (×2)"}, "after": {"eV_against_the_top_on_the_structures_mesh": -0.2, "parting_Mo1–C8_Å": 3.86, "bonded": "Mo to 2 Mo and 2 Si; C to 1 Mo; C to 1 Si; H to 1 Mo (×2)"}}, "at_the_top": {"bonds_to_the_slab_Å": {"Mo1–Si(s)": [2.29, 2.34], "Mo1–Mo(s)": [2.73, 2.84], "C6–Mo(s)": [2.48], "H12–Mo(s)": [1.88], "H13–Mo(s)": [1.87]}, "own_bonds_Å": {"C2–C4": 1.4, "C4–C6": 1.46, "C6–C8": 1.45, "C2–C10": 1.42, "C8–C10": 1.4, "Mo1–H12": 1.92, "Mo1–H13": 1.91}, "bader_charge_e": -1.04, "bader_charges_e": {"Mo1": 0.27, "C2": -0.06, "C4": -0.13, "C6": -0.2, "C8": -0.09, "C10": -0.05}, "work_function_eV": {"clean": 4.45, "with_it": 4.32}, "d_band_centre_of_the_bonded_atoms_when_clean_eV": -0.11, "largest_move_of_a_slab_atom_Å": 0.3, "wavenumbers_cm-1": "57i 52 70 81 120 158 178 231 245 437 507 571 580 682 719 728 781 808 829 860 960 983 1031 1049 1091 1106 1227 1256 1280 1281 1327 1347 1387 1432 2939 3061 3100 3116 3127", "structure_Å": "Mo1 0.00 0.00 1.69; C2 -1.04 -4.54 3.02; H3 -1.91 -5.17 3.20; C4 0.21 -4.99 2.56; H5 0.55 -6.02 2.55; C6 1.09 -3.84 2.41; H7 2.17 -3.92 2.59; C8 0.32 -2.72 2.90; H9 0.78 -1.75 3.16; C10 -0.97 -3.14 3.22; H11 -1.79 -2.51 3.56; H12 1.81 0.63 1.84; H13 -1.86 -0.41 1.83; Si(s) -0.46 1.68 0.13; Si(s) 0.49 -1.33 -0.10; Mo(s) -2.03 -0.58 -0.03; Mo(s) 2.10 0.91 0.00; Mo(s) 1.34 -3.64 -0.05"}}, "run_times": ["a search for a fragment's poses with the learned potential PET-MAD (97 atoms): 703 s on 16 vCPUs (AMD EPYC).", "a search for a step's saddles with the learned potential PET-MAD (97 atoms): 3,302 s on 16 vCPUs (Intel Xeon).", "rev-vdW-DF2 search for a saddle and its ends in our DFT code, with the learned potential PET-MAD choosing the steps, 2 runs (97 atoms): 804 to 973 s each on 16 vCPUs (Intel Xeon).", "rev-vdW-DF2 relaxation of a slab in our DFT code (84 atoms): 23 s on 16 vCPUs (AMD EPYC).", "rev-vdW-DF2 single point on a slab in our DFT code, with a search for lower electronic states, 3 runs (84 to 97 atoms): 23 to 313 s each on 16 vCPUs (AMD EPYC).", "r²SCAN+rVV10 single point on a slab in our DFT code, with a search for lower electronic states, 2 runs (84 to 97 atoms): 89 to 437 s each on 16 vCPUs (AMD EPYC, Intel Xeon).", "optB88-vdW single point on a slab in our DFT code, with a search for lower electronic states, 2 runs (84 to 97 atoms): 34 to 77 s each on 16 vCPUs (AMD EPYC, Intel Xeon).", "RPBE single point on a slab in our DFT code, with a search for lower electronic states, 2 runs (84 to 97 atoms): 37 to 60 s each on 16 vCPUs (AMD EPYC, Intel Xeon).", "searches for saddles and their ends with a learned potential, and not DFT (97 atoms): 32 s on one shared H100.", "rev-vdW-DF2 force constants of an adsorbate by finite differences in our DFT code, 3 runs (97 atoms): 421 to 1,929 s each on 16 vCPUs (AMD EPYC, Intel Xeon)."]}